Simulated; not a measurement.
{"formula": "Ba2BiScO6", "space_group": "Fm-3m", "property": "electric field gradients and quadrupole couplings", "method": {"name": "r²SCAN", "program": "dft", "known_error": "In our tests on 74 crystals, 83 quadrupole couplings of various elements lay typically 10% from the measured ones, and within 25% four times in five, though small ones can be far off."}, "notes": ["The gradients are for atoms at rest. Vzz is the tensor's principal value of largest size. A coupling is the size of eQVzz/h, for the isotope's tabulated quadrupole moment Q (Stone, IAEA, INDC(NDS)-0833, 2021).", "Spin–orbit coupling is left out, which can move the gradients at and beside Bi. In our tests it moved some heavy elements' by next to nothing, and Bi's in Bi₂Se₃ by over half.", "The remaining notes are on the crystal's structure and ground state.", "The gap in r²SCAN is typically 20 to 30% too narrow, by our tests."], "values": {"sites": {"Ba": {"Vzz_1e21_V_per_m2": 0.0}, "Bi": {"Vzz_1e21_V_per_m2": 0.0}, "Sc": {"Vzz_1e21_V_per_m2": 0.0}, "O": {"Vzz_1e21_V_per_m2": 8.87, "asymmetry": 0.0, "Vzz_axis": "along ⟨100⟩ (along its bonds to Bi and Sc)", "isotope": "17O", "quadrupole_coupling_size_MHz": 5.49, "highest_NQR_line_MHz": 1.65}}}, "structure": {"cell": {"a": 8.383}, "sites": [["Ba", "8c", 0.25, 0.25, 0.25], ["Bi", "4a", 0, 0, 0], ["Sc", "4b", 0.5, 0.5, 0.5], ["O", "24e", 0.2499, 0, 0]], "relaxed_in": "r²SCAN", "starting_structure": "a calculated one, made by putting other elements into a structure from the Materials Project or the Crystallography Open Database and relaxing it with the learned potential PET-OMat"}, "ground_state": {"method": "r²SCAN", "program": "dft", "energy_above_hull_meV_per_atom": 0, "magnetic_order": "none"}, "notes_on_the_results": {"notes": ["Among the atoms of O, Vzz lies along 3 different directions.", "By Löwdin's projections, O's p orbital along the axis of Vzz holds 1.51 electrons, and the two across it 1.75 each on average. These counts move charge from anions to cations, so they compare only between sites with like neighbours, and to about 0.03 electron. In our tests such counts followed large changes of a gradient, but not always those of about 10%.", "The remaining notes are on the crystal's structure and ground state.", "The crystal's relaxation began in space group R-3 with 10 atoms in the primitive cell, and ended within 0.03 Å of the higher symmetry of space group Fm-3m."]}, "run_times": {"this_property": ["r²SCAN single point with electric field gradients (10 atoms, 320 k-points): 13 s on 4 vCPUs (AMD EPYC).", "r²SCAN single point (10 atoms, 320 k-points): 14 s on 4 vCPUs (AMD EPYC).", "Together these used 1.8 vCPU-minutes."]}}